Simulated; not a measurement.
{"formula": "Sc3Hf2Sb3", "space_group": "P6_3/mcm", "property": "Bader charges", "method": {"name": "r²SCAN, with Bader's analysis of the density", "program": "our DFT code", "known_error": "In our tests on over 100 crystals, our DFT code's and VASP's mean charges of an element differed by 0.01 e in the median, and by about 0.3 e at most, in perchlorates, where our DFT code's match a calculation with all the electrons."}, "notes": ["A Bader charge is not an oxidation state: in a salt it's usually smaller, and in an alloy it also counts how the atoms share the space.", "Our own script averages the atoms' charges, and gives any maximum of the density on a bond between two like atoms of a non-metal or metalloid to those atoms.", "Electrons between the atoms, as in an electride, count as an atom's unless the density has a maximum there.", "The values leave out spin–orbit coupling."], "structure": {"cell": {"a": 8.462, "c": 5.786}, "sites": [["Sc", "6g", 0.255, 0, 0.25], ["Hf", "4d", "1/3", "2/3", 0], ["Sb", "6g", 0.6162, 0, 0.25]], "relaxed_in": "r²SCAN", "starting_structure": "a calculated one from the Alexandria database"}, "values": {"mean_charges_e": {"Sc": 1.32, "Hf": 0.91, "Sb": -1.93}, "mean_basin_volumes_Å3": {"Sc": 14.5, "Hf": 17.3, "Sb": 33.8}}, "ground_state": {"method": "r²SCAN", "program": "our DFT code", "energy_above_hull_meV_per_atom": 42, "magnetic_order": "none"}, "run_times": {"this_property": ["Our DFT code, r²SCAN single point with Bader charges (16 atoms, 324 k-points): 68 s on 4 vCPUs (Intel Xeon)."]}}